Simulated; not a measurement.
{"formula": "Ca2PtO4", "space_group": "Pbam", "property": "surface energy and band edges", "of": {"face": "(0 1 0)", "terminations": ["O, with Pt at 0.46 Å beneath it as cut", "Ca, with O at 0.12 Å beneath it as cut"]}, "method": {"name": "r²SCAN on a slab, with HSE06 for the band edges that are marked so", "program": "dft", "known_error": "In our tests on ten faces, ionisation energies were on average 0.4 eV off in HSE06 and 0.8 in r²SCAN, and up to 1.1 and 1.7 too low (MgO), and seven faces' affinities 0.3 and 0.4 eV off on average, and up to 0.9 and 1.2; the surface energy is untested."}, "notes": ["The band edges are the crystal's own, and leave out the face's states in the gap, which either side may hold.", "The cut breaks 16.2 Ca–O (2.46 to 2.65 Å) and 5.4 Pt–O (2.03 Å) bonds per nm², for the two new faces together.", "The slab's two sides differ, so its energy and stress are their means, and any pair of numbers is in the order of the terminations.", "The slab is bare and stoichiometric. A learned potential (PET-OMat) chose its cut and starting positions, from which r²SCAN relaxed it, with its middle held. A reconstruction may have been missed.", "The values leave out spin–orbit coupling.", "The remaining notes are on the crystal's structure and ground state.", "In our tests on compounds of Rh, Ir, Pd, Pt or Au with oxygen or a halogen, the gap in r²SCAN was typically 30 to 50% narrower than HSE06's, which may itself be too wide."], "values": {"mean_surface_energy_J_per_m2": 1.49, "ionisation_energy_eV": [5.92, 3.92], "electron_affinity_eV": [4.51, 2.51], "ionisation_energy_hse06_eV": [6.76, 4.87], "electron_affinity_hse06_eV": [3.96, 2.06], "filled_surface_states_above_valence_top_eV": 0.23, "empty_surface_states_below_conduction_bottom_eV": 0.33, "mean_tensile_surface_stress_averaged_over_directions_N_per_m": -0.5, "outer_atoms_move_out_from_slab_middle_A": [{"O": -0.09}, {"Ca": -0.18}]}, "structure": {"cell": {"a": 5.736, "b": 9.49, "c": 3.226}, "sites": [["Ca", "4g", 0.0781, 0.3154, 0], ["Pt", "2b", 0, 0, 0.5], ["O", "4g", 0.2127, 0.048, 0], ["O", "4h", 0.137, 0.8026, 0.5]], "relaxed_in": "r²SCAN", "starting_structure": "a calculated one from the Open Quantum Materials Database", "slab": {"atoms": 42, "thickness_A": 28.5, "surface_cell": {"a": 3.23, "b": 5.74, "gamma": 90.0}}}, "ground_state": {"method": "r²SCAN", "program": "dft", "energy_above_hull_meV_per_atom": 0, "magnetic_order": "none"}, "run_times": {"this_property": ["The learned potential PET-OMat, first guess at the structure, which DFT may not use (14 atoms): 10 s on 4 vCPUs (AMD EPYC).", "The learned potential PET-OMat, screening and relaxations of candidate slabs, 3 runs (at most 128 atoms): from 81 s (1 face) to 5.2 min (13 faces) on 16 vCPUs, summing to 8.2 min.", "r²SCAN single point, 5 runs (cell with vacuum): from 21 s (42 atoms, 27 k-points) to 43 s (70 atoms, 27 k-points) on 16 vCPUs, summing to 2.4 min.", "r²SCAN single point, 8 runs: from 10 s (14 atoms, 84 k-points) to 52 s (28 atoms, 12 k-points, cell with vacuum) on 4 vCPUs (Intel Xeon), summing to 4.4 min.", "r²SCAN relaxation in a fixed cell, 6 runs (cell with vacuum): from 9 s (28 atoms, 15 k-points, 5 steps) to 36 s (70 atoms, 14 k-points, 4 steps) on 16 vCPUs, summing to 2.5 min.", "r²SCAN single point with band energies, 3 runs (cell with vacuum): from 51 s (42 atoms, 27 k-points, bands at 23 k-points) to 66 s (42 atoms, 28 k-points, bands at 37 k-points) on 16 vCPUs (AMD EPYC), summing to 3.0 min.", "r²SCAN single point with band energies, 2 runs (14 atoms, bands at 1 k-point): 11 s (48 k-points) and 12 s (135 k-points) on 4 vCPUs (Intel Xeon).", "HSE06 single point with band energies (14 atoms, 135 k-points, bands at 4 k-points): 21 s on 16 vCPUs (AMD EPYC).", "HSE06 single point, 3 runs (cell with vacuum): from 32 s (28 atoms, 12 k-points) to 66 s (42 atoms, 10 k-points) on 16 vCPUs (AMD EPYC), summing to 2.4 min.", "Together these used 5.4 vCPU-hours.", "These runs were for 3 cuts of its faces together."]}}